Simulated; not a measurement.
{"formula": "Cs2NiIrO6", "space_group": "P-3m1", "property": "Mössbauer parameters", "of": {"nucleus": "193Ir"}, "method": {"name": "r²SCAN", "program": "dft", "known_error": "These runs use the DFT code's usual PAW data, as the ground state did."}, "notes": ["The hyperfine field rests on the calculated magnetic order, leaves out its orbital and dipolar parts, which can be as large, and isn't given as a value. It has hardly been tested at this nucleus, and may be several times off.", "Spin–orbit coupling is left out, which can move the gradients at and beside Ir. In our tests it moved some heavy elements' by next to nothing, and Bi's in Bi₂Se₃ by over half.", "The gradients are those of the magnetic state, whose order, uneven filling of the orbitals or slight distortion can give a site a gradient or an asymmetry that the structure's symmetry forbids.", "The gradient at Ir depends on how its open d shell is filled, which spin–orbit coupling, left out here, can change. In our tests on four salts of Fe with nearly degenerate d orbitals, the splittings were mostly 1.6 to 3 times too large.", "The remaining notes are on the crystal's structure and ground state.", "With spin–orbit coupling a gap in r²SCAN+U is usually too narrow, so it needn't be nearer the real one than the gap without.", "The magnetic orders were compared without spin–orbit coupling, which is strong on Ir, and can change which is lowest.", "r²SCAN+U can choose the wrong magnetic order, or give one to a crystal that really has none."], "caution": "The crystal's structure or ground state is in some doubt; see the notes after the results.", "values": {"sites": {"Ir": {"isomer_shift_mm_per_s": 1.01, "quadrupole_splitting_mm_per_s": -1.31, "Vzz_1e21_V_per_m2": -8.49, "asymmetry": 0.0, "Vzz_axis": "along c", "contact_hyperfine_field_T": null}}}, "structure": {"cell": {"a": 6.36, "c": 5.03}, "sites": [["Cs", "2d", "1/3", "2/3", 0.2257], ["Ni", "1a", 0, 0, 0], ["Ir", "1b", 0, 0, 0.5], ["O", "6i", 0.1308, 0.8692, 0.7561]], "relaxed_in": "r²SCAN+U (U = 2.4 eV on Ni)", "starting_structure": "a calculated one from the Alexandria database"}, "ground_state": {"method": "r²SCAN+U", "program": "dft", "energy_above_hull_meV_per_atom": 66, "magnetic_order": "antiferromagnetic"}, "notes_on_the_results": {"notes": ["The parameters are for atoms at rest. Velocities are for the γ ray of 73 keV. They are calculated without the U, on the structure and in the magnetic order that r²SCAN+U gave. The splitting has the sign of eQVzz, for the ground level's tabulated quadrupole moment Q of +751 mb (Stone, IAEA, INDC(NDS)-0833, 2021).", "At Ir the calculation gives a contact hyperfine field of size 70.8 T.", "By Löwdin's projections in the DFT code, Ir's d orbitals hold 6.61 electrons, and dxy + dx²−y² − (dxz + dyz)/2 − dz² is +0.20, with z along the axis of Vzz. These counts move charge from anions to cations, so they compare only between sites with like neighbours, and to about 0.03 electron. A positive imbalance makes Vzz more positive, but uneven p orbitals, which aren't counted, often outweigh it.", "The isomer shift is against Ir metal, from the density at the nucleus by a straight line that is fitted to the measured shifts of 7 sites. So few sites make the known error itself unsure, and five of them are complex ions, which we calculated in salts of our own choice.", "The remaining notes are on the crystal's structure and ground state.", "The crystal has moments on Ir, which has no U, and in our tests on such compounds the gap in r²SCAN+U was typically a third of HSE06's."]}, "run_times": {"this_property": ["r²SCAN single point with electric field gradients (20 atoms, 135 k-points, spin-polarised): 74 s on 4 vCPUs (Intel Xeon).", "r²SCAN single point (20 atoms, 24 k-points, spin-polarised): 29 s on 4 vCPUs (Intel Xeon).", "r²SCAN single point (20 atoms, 135 k-points, spin-polarised): 33 s on 16 vCPUs (Intel Xeon).", "r²SCAN single point (20 atoms, 135 k-points, spin-polarised): 56 s on 16 vCPUs (Intel Xeon).", "Together these used 31 vCPU-minutes."]}}